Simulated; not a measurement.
{"formula": "Tl4U3PuO12", "space_group": "C2/m", "property": "magnetic ground state among collinear orders", "method": {"name": "r²SCAN+U (U = 1 eV on uranium and 1 eV on Pu)", "program": "dft", "known_error": "Our tests don't give its error for the magnetic order of a compound of Np or Pu, and it can choose the wrong order, or give one to a crystal that really has none."}, "notes": ["The moments are spins alone, and a site's is that within a sphere whose radius is about 0.4 of its atom's shortest bond.", "A label such as U2 counts that element's sites, in the structure's order.", "The values with spin–orbit coupling rest on a further run, with no atom moved and the spins started along c. All the others leave it out. A small change in an actinide's spin doesn't show that the coupling matters little.", "The moments on uranium and plutonium are the spins alone, without the orbital moment, which opposes the spin and is usually as large or larger. The real moments on uranium and plutonium, and their order, may be quite different, or they may vanish.", "In our tests on UO₂, CeO₂ and CeF₃, the gap in r²SCAN+U was about 1 to 3 eV too narrow (against the measured gaps in Chen and Kaltsoyannis, J. Phys. Chem. C 126, 11426, 2022; Lukens et al., Chemical Science, 2023; and Itoh et al., Journal of Luminescence, 2009).", "With spin–orbit coupling a gap in r²SCAN+U is usually too narrow, so it needn't be nearer the real one than the gap without.", "With a U, an order of the f orbitals can distort a crystal far more than it really does."], "caution": "Some of these results are doubtful; see the notes after them.", "structure": {"cell": {"a": 8.678, "b": 12.247, "c": 7.505, "beta": 125.04}, "sites": [["Tl", "2a", 0, 0, 0], ["Tl", "2b", 0, 0.5, 0], ["Tl", "4f", 0.25, 0.25, 0.5], ["U", "2c", 0, 0, 0.5], ["U", "4e", 0.25, 0.25, 0], ["Pu", "2d", 0, 0.5, 0.5], ["O", "4g", 0, 0.2507, 0], ["O", "4i", 0.2352, 0, 0.4962], ["O", "8j", 0.1221, 0.122, 0.7427], ["O", "8j", 0.1318, 0.3723, 0.7594]], "relaxed_in": "r²SCAN+U (U = 1 eV on uranium and 1 eV on Pu)", "starting_structure": "a calculated one from the Alexandria database"}, "values": {"magnetic_order": "antiferromagnetic", "kind_of_order_is_decided_in_this_method": true, "net_moment_μB_per_formula_unit": 0.0, "site_moments_μB": {"U2": [0.89, -0.89], "Pu": [3.58, -3.58]}, "with_spin_orbit": {"sizes_of_spin_moments_μB": {"U": {"from": 0.0, "to": 0.82}, "Pu": 3.4}}, "without_it_on_the_same_k_points": {"sizes_of_spin_moments_μB": {"U": {"from": 0.0, "to": 0.89}, "Pu": 3.58}}, "list_of_orders": [{"order": "the ground state's order (spins opposed in all of the Pu–U2 pairs at 4.34 Å, all of the U2–U2 pairs at 4.34 Å and none of the Pu–U2 pairs at 6.12 Å)", "energy_meV_per_magnetic_atom": -5.5}, {"order": "spins opposed in half of the Pu–U2 pairs at 4.34 Å, all of the U2–U2 pairs at 4.34 Å and half of the Pu–U2 pairs at 6.12 Å", "energy_meV_per_magnetic_atom": -4.3}, {"order": "spins opposed in 3/4 of the Pu–U2 pairs at 4.34 Å, half of the U2–U2 pairs at 4.34 Å and 3/4 of the Pu–U2 pairs at 6.12 Å", "energy_meV_per_magnetic_atom": -3.4}, {"order": "parallel spins", "energy_meV_per_magnetic_atom": 0}]}, "ground_state": {"method": "r²SCAN+U", "program": "dft", "energy_above_hull_meV_per_atom": 36}, "notes_on_the_results": {"notes": ["By their coarse meshes of k-points, the list's energies can be several meV off.", "The crystal's structure is within 0.1 Å of space group I4/mmm.", "The crystal's relaxation began in space group Im-3m with 20 atoms in the primitive cell, and didn't keep that symmetry.", "Spins are opposed in all of the Pu–U2 pairs at 4.34 Å and in all of the U2–U2 pairs at 4.34 Å. The pairs that O bridges at over 140° are Pu–O–U at 4.34 Å (179°), all opposed; and U–O–U at 4.34 Å (180°), all opposed.", "This is the lowest state found from ten collinear starts. The list's distances and energies, per magnetic atom, are from rougher runs with fewer k-points, on the structure relaxed from parallel spins. With the two compared states relaxed and with the full k-points, this state lies 5.9 meV per magnetic atom below parallel spins. The list leaves out further states, from −3.4 up. The atoms that count as magnetic here are 2/3 of the U and all of the Pu.", "The electrons with a U may settle in several states, and this is the lowest that a search found in this cell. The orbitals with a U have less symmetry than the starting structure, and the atoms were free to follow. A run that starts from free atoms' orbitals, with high parallel spins, ends instead in a metal. That lies 15 meV per atom above the lowest state that a search of the orbitals finds, with both on a starting guess that a learned potential had relaxed and DFT hadn't.", "The ground state's band edges weren't searched for again with spin–orbit coupling, so its gap with that may be too wide."]}}